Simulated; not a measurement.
{"formula": "CuAu", "space_group": "Pmma", "property": "Bader charges", "method": {"name": "r²SCAN, with Bader's analysis of the density", "program": "our DFT code", "known_error": "In our tests on over 100 crystals, our DFT code's and VASP's mean charges of an element differed by 0.01 e in the median, and by about 0.3 e at most, in perchlorates, where our DFT code's match a calculation with all the electrons."}, "notes": ["A Bader charge is not an oxidation state: in a salt it's usually smaller, and in an alloy it also counts how the atoms share the space.", "Our own script averages the atoms' charges, and gives any maximum of the density on a bond between two like atoms of a non-metal or metalloid to those atoms.", "Electrons between the atoms, as in an electride, count as an atom's unless the density has a maximum there.", "The values leave out spin–orbit coupling."], "values": {"mean_charges_e": {"Cu": 0.36, "Au": -0.36}, "mean_basin_volumes_Å3": {"Cu": 10.9, "Au": 18.1}}, "structure": {"cell": {"a": 4.515, "b": 2.815, "c": 4.577}, "sites": [["Cu", "2e", 0.25, 0, 0.2021], ["Au", "2f", 0.25, 0.5, 0.7094]], "relaxed_in": "r²SCAN", "starting_structure": "a calculated one from the Alexandria database"}, "ground_state": {"method": "r²SCAN", "program": "our DFT code", "energy_above_hull_meV_per_atom": 0, "magnetic_order": "none"}, "run_times": {"this_property": ["Our DFT code, r²SCAN single point with Bader charges (4 atoms, 3,630 k-points): 30 s on 4 vCPUs (AMD EPYC)."]}}